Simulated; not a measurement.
{"formula": "CaGaAl", "space_group": "P6_3mc", "property": "relaxed structure and formation energy", "method": {"name": "r²SCAN", "program": "dft", "known_error": "On alloys and other crystals with few anions or none in our tests, it missed measured formation enthalpies by 0.05 eV per atom and volumes by 1.5% on average. Its competing phases and elements may have used any of our builds. Put on one zero, their energies agreed within 0.13 meV per atom in nine of ten, but about one magnetic run in fifty ended in another state."}, "notes": ["A learned potential took the relaxation's first steps, and DFT finished it. No distortion of lower symmetry was looked for, except any that an order of spins or orbitals brings, so the crystal may be unstable against one.", "The hull is built from a list of measured and predicted phases of these elements, in the same method. Most of those were relaxed by a learned potential and then loosely by DFT, which in a few left the potential's cell as it was.", "The states at the Fermi level are averaged over about 0.1 eV.", "The formation energy is relative to fcc Ca, α-Ga and fcc Al."], "values": {"formation_energy_eV_per_atom": -0.479, "energy_above_hull_meV_per_atom": 3, "cohesive_energy_eV_per_atom": 3.32, "band_gap_eV": 0.0, "states_at_fermi_level_per_eV_per_atom": 0.11, "unenhanced_sommerfeld_coefficient_mJ_per_K2_per_mol_of_atoms": 0.25, "density_g_per_cm3": 3.5, "volume_Å3_per_atom": 21.64, "magnetic_order": "none", "dimensions_of_bonding": 3, "is_polar": true, "nearest_neighbours_Å": {"Ga–Al": 2.68, "Ca–Ga": 2.99}, "neighbours": {"Ca": "6 Ga (3 at 2.99 and 3 at 3.42 Å), 6 Al (3 at 3.05 and 3 at 3.34 Å) and 2 Ca at 3.68 Å", "Ga": "4 Al (3 at 2.68 and 1 at 3.05 Å) and 6 Ca (3 at 2.99 and 3 at 3.42 Å)", "Al": "4 Ga (3 at 2.68 and 1 at 3.05 Å) and 6 Ca (3 at 3.05 and 3 at 3.34 Å)"}, "lowest_mixture_of_other_formulas": [{"formula": "CaAl2", "space_group": "Fd-3m", "share_of_atoms": 0.5, "formation_energy_eV_per_atom": -0.363, "structure_is_from": "the Materials Project"}, {"formula": "CaGa2", "space_group": "P6_3/mmc", "share_of_atoms": 0.5, "formation_energy_eV_per_atom": -0.601, "structure_is_from": "the Materials Project"}], "energy_above_that_mixture_meV_per_atom": 3}, "structure": {"cell": {"a": 4.511, "c": 7.368}, "sites": [["Ca", "2a", 0, 0, 0], ["Ga", "2b", "1/3", "2/3", 0.1987], ["Al", "2b", "1/3", "2/3", 0.7846]], "relaxed_in": "r²SCAN", "before_relaxation": {"source": "a calculated one from the Alexandria database", "space_group": "P6_3mc", "cell": {"a": 4.549, "c": 7.332}, "sites": [["Ca", "2a", 0, 0, 0], ["Ga", "2b", "1/3", "2/3", 0.2015], ["Al", "2b", "1/3", "2/3", 0.7841]]}}, "notes_on_the_results": {"notes": ["Another structure of this formula, one from Alexandria in space group Pnma, lies 1 meV per atom below the crystal, which counts as a tie, and has nearly the same volume.", "No moments survive from a start with parallel spins.", "Its electrons could fill whole bands, but these overlap the next by at least 0.90 eV."]}, "run_times": {"relaxation_and_ground_state": ["The learned potential PET-MAD, first guess at the structure, which DFT may not use (6 atoms): 12 s on 4 vCPUs (Intel Xeon).", "r²SCAN single point, 4 runs (6 atoms): from 8 s (75 k-points, spin-polarised) to 12 s (847 k-points) on 4 vCPUs (Intel Xeon), summing to 36 s.", "r²SCAN relaxation (6 atoms, 320 k-points, 6 steps): 16 s on 4 vCPUs (Intel Xeon).", "r²SCAN single point with band energies (6 atoms, 486 k-points, bands at 155 k-points): 16 s on 4 vCPUs (Intel Xeon).", "Together these used 5.3 vCPU-minutes."]}}